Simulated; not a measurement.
{"formula": "Na3EuF6", "space_group": "R-3", "property": "magnetic ground state among collinear orders", "method": {"name": "r²SCAN", "program": "dft", "known_error": "On compounds whose moments are Eu's in our tests, it told rightly whether a magnet has a net moment or is an antiferromagnet in 40 of 65, gave a net moment to 25 of the 51 antiferromagnets, and gave moments to all 6 that have no magnetic order. Its competing phases and elements may have used any of our builds. Put on one zero, their energies agreed within 0.13 meV per atom in nine of ten, but about one magnetic run in fifty ended in another state."}, "notes": ["The moments are spins alone, and a site's is that within a sphere whose radius is about 0.4 of its atom's shortest bond.", "r²SCAN puts Eu's filled 4f levels too high, which narrows the gap of a compound of divalent Eu or closes it, and its volume can be 5% too small. It also binds trivalent Eu too weakly, by about 0.6 eV for each Eu atom beyond its usual error, in our test against measurement.", "Beside the open 4f shell of trivalent Ce, Eu or Yb, the gap in r²SCAN usually opens at the 4f levels, and was 4 to 8 times too narrow in our tests on five oxides."], "caution": "Some of these results are doubtful; see the notes after them.", "structure": {"cell": {"a": 5.71, "c": 16.254}, "sites": [["Na", "3a", 0, 0, 0], ["Na", "6c", 0, 0, 0.3017], ["Eu", "3b", 0, 0, 0.5], ["F", "18f", 0.0192, 0.3036, 0.5909]], "relaxed_in": "r²SCAN", "starting_structure": "a calculated one, made by putting other elements into a structure from the Materials Project or the Crystallography Open Database and relaxing it with the learned potential PET-OMat"}, "values": {"magnetic_order": "ferromagnetic", "kind_of_order_is_decided_in_this_method": false, "net_moment_μB_per_formula_unit": 6.0, "magnetisation_T": 0.46, "site_moments_μB": {"Eu": 5.88}}, "ground_state": {"method": "r²SCAN", "program": "dft", "energy_above_hull_meV_per_atom": 74}, "notes_on_the_results": {"notes": ["The lowest orders that were compared lie within 1 meV per magnetic atom of each other, so in this method the crystal would order only below about 10 K, if at all, unless other pairs of spins couple more strongly.", "Its Eu has a moment of about 6 μB, which marks it as trivalent, or nearly so. The real trivalent ion has no moment in its ground state, since its orbital moment, which is left out here, cancels its spin. r²SCAN also puts its one empty majority-spin 4f level at or just above the Fermi level, which closes any real gap or makes it far too narrow.", "The magnetic order is undecided, since the lowest states are too close to rank with confidence. One of them has opposed spins and no net moment, and the values are for another.", "This is the lowest state found from 11 collinear starts. With the two compared states relaxed and with the full k-points, the best other state, in which the share of Eu–Eu pairs that are opposed is none at 5.68 Å, all at 5.73 Å and none at 6.33 Å, lies within 0.1 meV per Eu of it.", "Parallel spins gain 220 meV per Eu on leaving the crystal's symmetry, under which the electrons share a degenerate level's orbitals equally. That comes from filling some of those orbitals rather than others, together with the distortion, and mostly from the filling if the atoms hardly move.", "Spin–orbit coupling, which the search of orders leaves out, splits an f shell's levels by itself, so the real crystal may gain nothing by distorting.", "A distortion to a lower symmetry strains the crystal by up to 0.7% and shifts atoms by up to 0.02 Å, which is averaged out in the structure that is given."]}}